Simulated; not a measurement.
{"pair": "Na–Zr", "atomic_numbers": [11, 40], "series": ["Short-range repulsion between Na and another atom", "Short-range repulsion between Zr and another atom"], "about": "The energy of two neutral atoms as they're pushed together, over that of the separate atoms in the same method. It sets how an ion scatters and slows in plasma etching, sputtering and implantation. Each value is that of the lowest electronic state found with the nuclei at rest. A real collision can be too fast to stay in that state, and can eject electrons, and in a solid the neighbours change the last few eV.", "method": "All-electron calculations in PySCF, spin-unrestricted, with scalar relativity (spin-free X2C), Gaussian nuclei, density fitting and no spin–orbit coupling. The basis is Dyall's uncontracted all-electron triple-zeta one, to which we added even-tempered diffuse functions, and d and f functions in its gaps. It has no counterpoise correction. Of the functionals, r²SCAN is the main one, and only ωB97M-V has a term for dispersion.", "search": "At each distance r²SCAN searched the spins and the numbers of filled σ, π, δ and φ orbitals, in the like double-zeta basis, with real orbitals and the symmetry C2v. It moved one electron at a time, tried the neighbouring distances' configurations and orbitals, and tried opposite spins on the two atoms. The other methods ranked up to twelve of its configurations within 2 eV of its lowest, in that basis. Its own lowest few and each of theirs were then run in the triple-zeta basis, where each method gives its lowest. They all start from r²SCAN's orbitals, so they can miss a state that it puts higher or lacks, as where Hartree–Fock would part the two spins further, or slide into another of the same symmetry. No solution's stability was tested, so one may be a saddle point, and too high. For each free atom, up to eight within 2 eV were run in every method. A d-block atom was also run from every high-spin filling of its s and d orbitals, and of their hybrids. Under about 100 eV, Hartree–Fock then made a like search of its own for the pair, and gives the lower of its two results. MP2 and CCSD(T) weren't run on that search's states.", "correlated_methods": "CCSD(T) is unrestricted MP2 in the triple-zeta basis, plus the difference between CCSD(T) and MP2 in the double-zeta one, without its highest empty orbitals. For the pair it's the lowest over the configurations that are lowest in r²SCAN, ωB97M-V or MP2. A run with an amplitude over 0.6 has broken down, and isn't counted, for the pair or for an atom. CCSD(T) also needs the same Hartree–Fock determinant in both bases. So under 100 eV it isn't given where a jump in the difference between their MP2 correlation energies suggests otherwise, as at about 0.2% of points. MP2 and CCSD(T) correlate the outer 31 of the 51 electrons, and are given only at distances where a gap still lies between those and the rest. In MP2 tests of four heavy pairs that freeze shallow shells, that raised the repulsion by up to 4% at 20 to 110 eV, and by up to 16% at a few eV.", "formulas": "ZBL, Kr–C and Molière aren't calculations of this pair. They're the general screened Coulomb formulas that simulators of sputtering and implantation use, with the last two on Firsov's screening length, as in SDTrimSP's manual (Mutzke et al., report IPP 2019-02).", "numerical_checks": "A sample of 89 pairs was searched again, about twice as widely. Atoms with open d shells are the hardest to search, and there is one such atom in 39 of those pairs, and two in 14. Of the sample's 1845 distances, the second search was over 0.05 eV lower at 5 (at worst by 0.08 eV, for Mg–La at 2.2 Å, or 4% of its energy of 2.11 eV), and the first at 4 (at worst by 0.12 eV, for Br–Zr at 2 Å, or 7.1% of its energy of -1.67 eV). At 24 test geometries of 12 pairs, a much finer grid, exact integrals on the same density, and dropping fewer nearly dependent functions each moved r²SCAN's repulsion by at most 0.004 eV, and at most 0.7%.", "lab_check": "This sort of pair hasn't been checked against measurements, which we have only for pairs of noble gases. Pairs of noble gases missed our check against 26 curves of 14 pairs, which were fitted to the scattering of fast beams between 1954 and 1974, and mostly come from one review (Leonas, Sov. Phys. Usp. 15, 266 (1973)). At the middles of those curves, from 0.4 to 78 eV, r²SCAN's closest approach is off by a mean 5.4% (the mark was 5%, the signed mean is +3.7% and the worst 13%), CCSD(T)'s by 5.4% and the ZBL formula's by 9.7%. In its changes between pairs, of a mean 0.61 Å, r²SCAN is off by 21% (the mark was a third), with the right sign in 219 of the 222 over 0.1 Å.", "doubts": ["CCSD(T) puts the free Zr atom's configuration that is lowest in r²SCAN 0.7 eV over another. So the two methods' curves end in unlike atoms, and r²SCAN's last few eV are less sure, as are the formulas' errors against them.", "Some of these results are doubtful; see the notes after them."], "free_atoms_in_r²SCAN": {"Na": {"spin": 1, "highest_filled_level_eV": -3.11}, "Zr": {"spin": 4, "highest_filled_level_eV": -3.19, "spin_in_other_methods": {"LDA": 2, "ωB97M-V": 2, "Hartree–Fock": 2, "MP2": 2, "CCSD(T)": 2}}}, "energies_eV": [{"distance_Å": 0.2, "r²SCAN": 8352.4, "LDA": 8337.6, "PBE0": 8350.0, "ωB97M-V": 8353.5, "Hartree–Fock": 8363.4, "ZBL": 8197.0, "Kr–C": 8175.2, "Molière": 7918.6}, {"distance_Å": 0.25, "r²SCAN": 5205.6, "LDA": 5193.5, "PBE0": 5203.4, "ωB97M-V": 5206.2, "Hartree–Fock": 5214.2, "ZBL": 5092.0, "Kr–C": 5130.1, "Molière": 5061.8}, {"distance_Å": 0.3, "r²SCAN": 3394.9, "LDA": 3384.3, "PBE0": 3393.0, "ωB97M-V": 3395.3, "Hartree–Fock": 3401.8, "MP2": 3396.3, "CCSD(T)": 3397.2, "ZBL": 3345.3, "Kr–C": 3405.7, "Molière": 3453.8}, {"distance_Å": 0.35, "r²SCAN": 2317.0, "LDA": 2307.6, "PBE0": 2315.3, "ωB97M-V": 2317.3, "Hartree–Fock": 2322.8, "MP2": 2317.7, "CCSD(T)": 2318.6, "ZBL": 2290.8, "Kr–C": 2352.6, "Molière": 2467.2}, {"distance_Å": 0.4, "r²SCAN": 1649.9, "LDA": 1641.3, "PBE0": 1648.4, "ωB97M-V": 1650.1, "Hartree–Fock": 1655.4, "MP2": 1650.5, "CCSD(T)": 1651.3, "ZBL": 1620.3, "Kr–C": 1674.7, "Molière": 1821.5}, {"distance_Å": 0.45, "r²SCAN": 1215.4, "LDA": 1207.6, "PBE0": 1214.1, "ωB97M-V": 1215.6, "Hartree–Fock": 1221.1, "MP2": 1215.8, "CCSD(T)": 1216.6, "ZBL": 1176.5, "Kr–C": 1220.9, "Molière": 1377.7}, {"distance_Å": 0.5, "r²SCAN": 911.0, "LDA": 904.1, "PBE0": 909.9, "ωB97M-V": 911.3, "Hartree–Fock": 916.8, "MP2": 911.1, "CCSD(T)": 912.0, "ZBL": 872.8, "Kr–C": 907.8, "Molière": 1061.1}, {"distance_Å": 0.6, "r²SCAN": 512.2, "LDA": 507.3, "PBE0": 511.3, "ωB97M-V": 512.4, "Hartree–Fock": 516.0, "MP2": 511.8, "CCSD(T)": 512.4, "ZBL": 505.5, "Kr–C": 526.4, "Molière": 654.0}, {"distance_Å": 0.7, "r²SCAN": 297.9, "LDA": 293.9, "PBE0": 297.2, "ωB97M-V": 297.9, "Hartree–Fock": 300.8, "MP2": 297.5, "CCSD(T)": 297.9, "ZBL": 308.3, "Kr–C": 320.9, "Molière": 417.3}, {"distance_Å": 0.8, "r²SCAN": 184.5, "LDA": 181.1, "PBE0": 183.8, "ωB97M-V": 184.3, "Hartree–Fock": 187.0, "MP2": 184.1, "CCSD(T)": 184.2, "ZBL": 195.4, "Kr–C": 203.3, "Molière": 272.7}, {"distance_Å": 0.9, "r²SCAN": 121.1, "LDA": 118.1, "PBE0": 120.5, "ωB97M-V": 120.9, "Hartree–Fock": 123.6, "MP2": 121.2, "CCSD(T)": 121.0, "ZBL": 127.6, "Kr–C": 132.7, "Molière": 181.2}, {"distance_Å": 1.0, "r²SCAN": 82.78, "LDA": 79.92, "PBE0": 82.22, "ωB97M-V": 82.51, "Hartree–Fock": 85.45, "MP2": 82.85, "CCSD(T)": 82.73, "ZBL": 85.36, "Kr–C": 88.66, "Molière": 122.0}, {"distance_Å": 1.1, "r²SCAN": 57.55, "LDA": 54.88, "PBE0": 57.04, "ωB97M-V": 57.28, "Hartree–Fock": 60.09, "MP2": 57.55, "CCSD(T)": 57.51, "ZBL": 58.25, "Kr–C": 60.31, "Molière": 82.95}, {"distance_Å": 1.2, "r²SCAN": 39.67, "LDA": 37.51, "PBE0": 39.33, "ωB97M-V": 39.69, "Hartree–Fock": 41.9, "MP2": 40.0, "CCSD(T)": 40.01, "ZBL": 40.45, "Kr–C": 41.61, "Molière": 56.89}, {"distance_Å": 1.3, "r²SCAN": 27.19, "LDA": 25.3, "PBE0": 26.89, "ωB97M-V": 27.19, "Hartree–Fock": 29.16, "MP2": 27.47, "CCSD(T)": 27.46, "ZBL": 28.53, "Kr–C": 29.04, "Molière": 39.29}, {"distance_Å": 1.4, "r²SCAN": 18.47, "LDA": 16.97, "PBE0": 18.29, "ωB97M-V": 18.6, "Hartree–Fock": 20.21, "MP2": 18.84, "CCSD(T)": 18.81, "ZBL": 20.41, "Kr–C": 20.45, "Molière": 27.3}, {"distance_Å": 1.5, "r²SCAN": 12.5, "LDA": 11.22, "PBE0": 12.36, "ωB97M-V": 12.62, "Hartree–Fock": 14.03, "MP2": 12.88, "CCSD(T)": 12.8, "ZBL": 14.79, "Kr–C": 14.51, "Molière": 19.06}, {"distance_Å": 1.6, "r²SCAN": 8.521, "LDA": 7.418, "PBE0": 8.419, "ωB97M-V": 8.637, "Hartree–Fock": 9.893, "MP2": 8.926, "CCSD(T)": 8.801, "ZBL": 10.85, "Kr–C": 10.35, "Molière": 13.37}, {"distance_Å": 1.8, "r²SCAN": 4.084, "LDA": 3.232, "PBE0": 4.019, "ωB97M-V": 4.184, "Hartree–Fock": 5.233, "MP2": 4.547, "CCSD(T)": 4.338, "ZBL": 6.038, "Kr–C": 5.351, "Molière": 6.654}, {"distance_Å": 2.0, "r²SCAN": 1.977, "LDA": 1.264, "PBE0": 1.915, "ωB97M-V": 2.061, "Hartree–Fock": 3.005, "MP2": 2.483, "CCSD(T)": 2.216, "ZBL": 3.489, "Kr–C": 2.806, "Molière": 3.352}, {"distance_Å": 2.2, "r²SCAN": 0.839, "LDA": 0.191, "PBE0": 0.761, "ωB97M-V": 0.91, "Hartree–Fock": 1.787, "MP2": 1.37, "CCSD(T)": 1.072, "ZBL": 2.082, "Kr–C": 1.488, "Molière": 1.706}, {"distance_Å": 2.4, "r²SCAN": 0.163, "LDA": -0.441, "PBE0": 0.069, "ωB97M-V": 0.229, "Hartree–Fock": 1.067, "MP2": 0.713, "CCSD(T)": 0.404, "ZBL": 1.275, "Kr–C": 0.797, "Molière": 0.876}, {"distance_Å": 2.6, "r²SCAN": -0.244, "LDA": -0.794, "PBE0": -0.342, "ωB97M-V": -0.164, "Hartree–Fock": 0.628, "MP2": 0.259, "CCSD(T)": 0.027, "ZBL": 0.797, "Kr–C": 0.429, "Molière": 0.452}, {"distance_Å": 2.8, "r²SCAN": -0.48, "LDA": -0.999, "PBE0": -0.565, "ωB97M-V": -0.377, "Hartree–Fock": 0.324, "MP2": 0.127, "CCSD(T)": -0.152, "ZBL": 0.507, "Kr–C": 0.233, "Molière": 0.235}], "closest_approach": {"about": "The turning point of a head-on collision with that energy in the centre-of-mass frame, by interpolating each method's energies.", "values": [{"energy_eV": 1, "distance_Å": {"r²SCAN": 2.164, "LDA": 2.04, "PBE0": 2.149, "ωB97M-V": 2.18, "Hartree–Fock": 2.425, "MP2": 2.303, "CCSD(T)": 2.217, "ZBL": 2.502, "Kr–C": 2.327, "Molière": 2.36}, "formulas'_errors_in_%_of_r²SCAN's_distance": {"ZBL": 15.6, "Kr–C": 7.5, "Molière": 9.0}, "of_the_methods_but_Hartree–Fock": {"spread_in_%_of_r²SCAN's_distance": 12.2, "against_ZBL": "all stop the atoms closer together"}}, {"energy_eV": 3, "distance_Å": {"r²SCAN": 1.886, "LDA": 1.817, "PBE0": 1.881, "ωB97M-V": 1.895, "Hartree–Fock": 2.001, "MP2": 1.936, "CCSD(T)": 1.91, "ZBL": 2.057, "Kr–C": 1.979, "Molière": 2.033}, "formulas'_errors_in_%_of_r²SCAN's_distance": {"ZBL": 9.1, "Kr–C": 4.9, "Molière": 7.8}, "of_the_methods_but_Hartree–Fock": {"spread_in_%_of_r²SCAN's_distance": 6.3, "against_ZBL": "all stop the atoms closer together"}}, {"energy_eV": 10, "distance_Å": {"r²SCAN": 1.558, "LDA": 1.528, "PBE0": 1.555, "ωB97M-V": 1.561, "Hartree–Fock": 1.597, "MP2": 1.568, "CCSD(T)": 1.566, "ZBL": 1.627, "Kr–C": 1.61, "Molière": 1.683}, "formulas'_errors_in_%_of_r²SCAN's_distance": {"ZBL": 4.4, "Kr–C": 3.4, "Molière": 8.0}, "of_the_methods_but_Hartree–Fock": {"spread_in_%_of_r²SCAN's_distance": 2.6, "against_ZBL": "all stop the atoms closer together"}}, {"energy_eV": 30, "distance_Å": {"r²SCAN": 1.274, "LDA": 1.257, "PBE0": 1.271, "ωB97M-V": 1.274, "Hartree–Fock": 1.292, "MP2": 1.277, "CCSD(T)": 1.277, "ZBL": 1.285, "Kr–C": 1.291, "Molière": 1.374}, "formulas'_errors_in_%_of_r²SCAN's_distance": {"ZBL": 0.9, "Kr–C": 1.3, "Molière": 7.8}, "of_the_methods_but_Hartree–Fock": {"spread_in_%_of_r²SCAN's_distance": 1.5, "against_ZBL": "all stop the atoms closer together"}}, {"energy_eV": 100, "distance_Å": {"r²SCAN": 0.949, "LDA": 0.942, "PBE0": 0.948, "ωB97M-V": 0.949, "Hartree–Fock": 0.956, "MP2": 0.95, "CCSD(T)": 0.949, "ZBL": 0.96, "Kr–C": 0.97, "Molière": 1.051}, "formulas'_errors_in_%_of_r²SCAN's_distance": {"ZBL": 1.1, "Kr–C": 2.1, "Molière": 10.7}, "of_the_methods_but_Hartree–Fock": {"spread_in_%_of_r²SCAN's_distance": 0.8, "against_ZBL": "all stop the atoms closer together"}}, {"energy_eV": 300, "distance_Å": {"r²SCAN": 0.699, "LDA": 0.696, "PBE0": 0.698, "ωB97M-V": 0.699, "Hartree–Fock": 0.701, "MP2": 0.698, "CCSD(T)": 0.699, "ZBL": 0.706, "Kr–C": 0.714, "Molière": 0.777}, "formulas'_errors_in_%_of_r²SCAN's_distance": {"ZBL": 1.0, "Kr–C": 2.2, "Molière": 11.2}, "of_the_methods_but_Hartree–Fock": {"spread_in_%_of_r²SCAN's_distance": 0.4, "against_ZBL": "all stop the atoms closer together"}}, {"energy_eV": 1000, "distance_Å": {"r²SCAN": 0.4838, "LDA": 0.4826, "PBE0": 0.4836, "ωB97M-V": 0.4839, "Hartree–Fock": 0.4849, "MP2": 0.4839, "CCSD(T)": 0.484, "ZBL": 0.4768, "Kr–C": 0.4833, "Molière": 0.512}, "formulas'_errors_in_%_of_r²SCAN's_distance": {"ZBL": -1.5, "Kr–C": -0.1, "Molière": 5.8}, "of_the_methods_but_Hartree–Fock": {"spread_in_%_of_r²SCAN's_distance": 0.3, "against_ZBL": "all stop the atoms farther apart"}}, {"energy_eV": 3000, "distance_Å": {"r²SCAN": 0.3156, "LDA": 0.3152, "PBE0": 0.3155, "ωB97M-V": 0.3156, "Hartree–Fock": 0.3159, "MP2": 0.3155, "CCSD(T)": 0.3156, "ZBL": 0.3139, "Kr–C": 0.3166, "Molière": 0.3202}, "formulas'_errors_in_%_of_r²SCAN's_distance": {"ZBL": -0.5, "Kr–C": 0.3, "Molière": 1.5}, "of_the_methods_but_Hartree–Fock": {"spread_in_%_of_r²SCAN's_distance": 0.1, "against_ZBL": "all stop the atoms farther apart"}}]}, "momentum_transfer_cross_section": {"about": "The classical scattering integral of 1 − cos θ over the impact area, at that energy in the centre-of-mass frame, by our own quadrature. A calculated curve counts only where it's positive, so the pair's attraction is left out. The nuclear stopping is the energy that the moving atom loses to one at rest, integrated over the impact area, and so is that area times half its loss in a head-on collision. It's for the elements' mean masses, and leaves out electronic stopping.", "values": [{"energy_eV": 100, "area_Å²": {"r²SCAN": 3.46, "LDA": 3.4, "PBE0": 3.45, "ωB97M-V": 3.46, "Hartree–Fock": 3.52, "MP2": 3.46, "CCSD(T)": 3.46, "ZBL": 3.48, "Kr–C": 3.55, "Molière": 4.12}, "formulas'_errors_in_%_of_r²SCAN's_area": {"ZBL": 0.4, "Kr–C": 2.4, "Molière": 19.0}, "nuclear_stopping": {"Na on Zr": {"energy_in_the_laboratory_eV": 125, "eV_Å²": {"r²SCAN": 139.0, "ZBL": 140.0}}, "Zr on Na": {"energy_in_the_laboratory_eV": 497, "eV_Å²": {"r²SCAN": 553.0, "ZBL": 556.0}}}}, {"energy_eV": 300, "area_Å²": {"r²SCAN": 1.9, "LDA": 1.88, "PBE0": 1.9, "ωB97M-V": 1.9, "Hartree–Fock": 1.91, "MP2": 1.9, "CCSD(T)": 1.9, "ZBL": 1.95, "Kr–C": 2.0, "Molière": 2.37}, "formulas'_errors_in_%_of_r²SCAN's_area": {"ZBL": 2.4, "Kr–C": 4.9, "Molière": 24.5}, "nuclear_stopping": {"Na on Zr": {"energy_in_the_laboratory_eV": 376, "eV_Å²": {"r²SCAN": 230.0, "ZBL": 235.0}}, "Zr on Na": {"energy_in_the_laboratory_eV": 1490, "eV_Å²": {"r²SCAN": 912.0, "ZBL": 934.0}}}}, {"energy_eV": 1000, "area_Å²": {"r²SCAN": 0.946, "LDA": 0.941, "PBE0": 0.945, "ωB97M-V": 0.946, "Hartree–Fock": 0.949, "MP2": 0.945, "CCSD(T)": 0.946, "ZBL": 0.933, "Kr–C": 0.959, "Molière": 1.11}, "formulas'_errors_in_%_of_r²SCAN's_area": {"ZBL": -1.3, "Kr–C": 1.4, "Molière": 17.4}, "nuclear_stopping": {"Na on Zr": {"energy_in_the_laboratory_eV": 1252, "eV_Å²": {"r²SCAN": 381.0, "ZBL": 376.0}}, "Zr on Na": {"energy_in_the_laboratory_eV": 4968, "eV_Å²": {"r²SCAN": 1510.0, "ZBL": 1490.0}}}}, {"energy_eV": 3000, "area_Å²": {"r²SCAN": 0.435, "LDA": 0.433, "PBE0": 0.435, "ωB97M-V": 0.435, "Hartree–Fock": 0.436, "MP2": 0.435, "CCSD(T)": 0.435, "ZBL": 0.428, "Kr–C": 0.439, "Molière": 0.471}, "formulas'_errors_in_%_of_r²SCAN's_area": {"ZBL": -1.6, "Kr–C": 0.8, "Molière": 8.3}, "nuclear_stopping": {"Na on Zr": {"energy_in_the_laboratory_eV": 3756, "eV_Å²": {"r²SCAN": 525.0, "ZBL": 517.0}}, "Zr on Na": {"energy_in_the_laboratory_eV": 14904, "eV_Å²": {"r²SCAN": 2080.0, "ZBL": 2050.0}}}}]}, "electronic_states": {"about": "In r²SCAN. The screening is the energy as a share of the bare nuclei's repulsion. The spin is the excess of electrons with one spin over those with the other, or 2S. Where S² is well over S(S + 1), the determinant mixes several spin states, and its spin needn't be the true ground state's. Other methods' spins are given where their lowest configuration's differs. A dipole is positive if the second atom's end is. The next configuration's energy is over the lowest's, and is given only where one that was run lies within 1 eV. It has to differ in its numbers of σ, π, δ or φ electrons, or of doubly filled orbitals.", "values": [{"distance_Å": 0.2, "screening": 0.264, "electrons": "23 σ, 20 π, 8 δ", "spin": 1, "S²": 0.75, "highest_filled_level_eV": -2.78, "dipole_D": -1.61, "next_configuration_eV": 0.73, "starts_tried": 5}, {"distance_Å": 0.25, "screening": 0.205, "electrons": "23 σ, 20 π, 8 δ", "spin": 1, "S²": 0.75, "highest_filled_level_eV": -2.87, "dipole_D": -1.71, "next_configuration_eV": 0.25, "starts_tried": 6}, {"distance_Å": 0.3, "screening": 0.161, "electrons": "22 σ, 21 π, 8 δ", "spin": 1, "S²": 0.75, "highest_filled_level_eV": -2.01, "dipole_D": 3.28, "next_configuration_eV": 0.87, "starts_tried": 6}, {"distance_Å": 0.35, "screening": 0.128, "electrons": "22 σ, 21 π, 8 δ", "spin": 1, "S²": 0.75, "highest_filled_level_eV": -2.08, "dipole_D": 3.91, "next_configuration_eV": 0.74, "starts_tried": 6}, {"distance_Å": 0.4, "screening": 0.104, "electrons": "22 σ, 21 π, 8 δ", "spin": 1, "S²": 0.75, "highest_filled_level_eV": -2.01, "dipole_D": 4.8, "next_configuration_eV": 0.41, "starts_tried": 6}, {"distance_Å": 0.45, "screening": 0.0863, "electrons": "22 σ, 21 π, 8 δ", "spin": 1, "S²": 0.76, "highest_filled_level_eV": -2.0, "dipole_D": 5.26, "next_configuration_eV": 0.16, "starts_tried": 6}, {"distance_Å": 0.5, "screening": 0.0719, "electrons": "22 σ, 21 π, 8 δ", "spin": 1, "S²": 0.76, "highest_filled_level_eV": -2.02, "dipole_D": 4.63, "next_configuration_eV": 0.09, "starts_tried": 7}, {"distance_Å": 0.6, "screening": 0.0485, "electrons": "23 σ, 20 π, 8 δ", "spin": 1, "S²": 0.75, "highest_filled_level_eV": -3.54, "dipole_D": 2.24, "starts_tried": 14}, {"distance_Å": 0.7, "screening": 0.0329, "electrons": "23 σ, 20 π, 8 δ", "spin": 1, "S²": 0.75, "highest_filled_level_eV": -3.15, "dipole_D": 2.24, "next_configuration_eV": 0.4, "starts_tried": 19}, {"distance_Å": 0.8, "screening": 0.0233, "electrons": "24 σ, 20 π, 7 δ", "spin": 1, "S²": 0.78, "highest_filled_level_eV": -4.22, "dipole_D": 2.11, "next_configuration_eV": 0.39, "starts_tried": 21}, {"distance_Å": 0.9, "screening": 0.0172, "electrons": "24 σ, 20 π, 7 δ", "spin": 1, "S²": 0.79, "highest_filled_level_eV": -4.14, "dipole_D": 1.65, "next_configuration_eV": 0.95, "starts_tried": 15}, {"distance_Å": 1.0, "screening": 0.0131, "electrons": "24 σ, 20 π, 7 δ", "spin": 1, "S²": 0.79, "highest_filled_level_eV": -3.51, "dipole_D": 1.22, "next_configuration_eV": 0.93, "starts_tried": 18}, {"distance_Å": 1.1, "screening": 0.00999, "electrons": "24 σ, 20 π, 7 δ", "spin": 1, "S²": 0.79, "highest_filled_level_eV": -3.02, "dipole_D": 0.88, "spin_in_other_methods": {"Hartree–Fock": 3}, "next_configuration_eV": 0.3, "starts_tried": 21}, {"distance_Å": 1.2, "screening": 0.00751, "electrons": "24 σ, 21 π, 6 δ", "spin": 3, "S²": 3.92, "highest_filled_level_eV": -3.0, "dipole_D": 0.41, "next_configuration_eV": 0.58, "starts_tried": 15}, {"distance_Å": 1.3, "screening": 0.00558, "electrons": "24 σ, 21 π, 6 δ", "spin": 3, "S²": 3.92, "highest_filled_level_eV": -3.38, "dipole_D": 0.49, "next_configuration_eV": 0.19, "starts_tried": 19}, {"distance_Å": 1.4, "screening": 0.00408, "electrons": "24 σ, 22 π, 5 δ", "spin": 3, "S²": 3.84, "highest_filled_level_eV": -3.45, "dipole_D": -0.18, "next_configuration_eV": 0.27, "starts_tried": 24}, {"distance_Å": 1.5, "screening": 0.00296, "electrons": "24 σ, 22 π, 5 δ", "spin": 3, "S²": 3.84, "highest_filled_level_eV": -3.62, "dipole_D": -0.17, "next_configuration_eV": 0.54, "starts_tried": 20}, {"distance_Å": 1.6, "screening": 0.00215, "electrons": "24 σ, 22 π, 5 δ", "spin": 3, "S²": 3.84, "highest_filled_level_eV": -3.58, "dipole_D": -0.22, "next_configuration_eV": 0.56, "starts_tried": 17}, {"distance_Å": 1.8, "screening": 0.00116, "electrons": "24 σ, 22 π, 5 δ", "spin": 3, "S²": 3.85, "highest_filled_level_eV": -3.55, "dipole_D": -0.47, "next_configuration_eV": 0.6, "starts_tried": 16}, {"distance_Å": 2.0, "screening": 0.000624, "electrons": "24 σ, 22 π, 5 δ", "spin": 3, "S²": 3.86, "highest_filled_level_eV": -3.5, "dipole_D": -0.76, "next_configuration_eV": 0.66, "starts_tried": 18}, {"distance_Å": 2.2, "screening": 0.000291, "electrons": "24 σ, 22 π, 5 δ", "spin": 3, "S²": 3.88, "highest_filled_level_eV": -3.38, "dipole_D": -0.92, "next_configuration_eV": 0.41, "starts_tried": 17}, {"distance_Å": 2.4, "screening": 6.18e-05, "electrons": "24 σ, 22 π, 5 δ", "spin": 3, "S²": 3.91, "highest_filled_level_eV": -3.23, "dipole_D": -1.02, "next_configuration_eV": 0.23, "starts_tried": 22}, {"distance_Å": 2.6, "screening": -0.0001, "electrons": "24 σ, 22 π, 5 δ", "spin": 3, "S²": 3.97, "highest_filled_level_eV": -3.1, "dipole_D": -1.12, "next_configuration_eV": 0.11, "starts_tried": 26}, {"distance_Å": 2.8, "screening": -0.000212, "electrons": "24 σ, 22 π, 5 δ", "spin": 3, "S²": 4.04, "highest_filled_level_eV": -2.99, "dipole_D": -1.36, "next_configuration_eV": 0.04, "starts_tried": 27}]}, "convergence_with_the_basis": [{"distance_Å": 0.3, "r²SCAN_eV": {"double_zeta": 3416.4, "triple_zeta": 3394.9, "quadruple_zeta": 3392.9}, "triple_over_quadruple_in_%": 0.1}, {"distance_Å": 0.7, "r²SCAN_eV": {"double_zeta": 299.7, "triple_zeta": 297.9, "quadruple_zeta": 297.6}, "triple_over_quadruple_in_%": 0.1}, {"distance_Å": 1.3, "r²SCAN_eV": {"double_zeta": 27.31, "triple_zeta": 27.19, "quadruple_zeta": 27.15}, "triple_over_quadruple_in_%": 0.2}, {"distance_Å": 1.8, "r²SCAN_eV": {"double_zeta": 4.064, "triple_zeta": 4.084, "quadruple_zeta": 4.079}, "triple_over_quadruple_in_%": 0.1}], "against_VASP": {"about": "How close VASP's PAW files can come. These are other runs than those above: r²SCAN without spin and with Fermi smearing of 0.3 eV, for the pair and its atoms, so that both codes treat spin and occupations alike. The values are free energies. VASP had its PBE-made files, a cubic box of 11 Å and the stated cutoff. Its error is against PySCF with all electrons, and includes those of its frozen cores, its overlapping spheres, its cutoff and its box, and that of PySCF's basis. The box's reached 3.5% in tests with Cs, at 3 eV. VASP's error is given as a percentage only where the all-electron repulsion is over 3 eV. A null is a run that didn't converge or finish, as VASP's may not where its spheres overlap far.", "values": [{"distance_Å": 0.8, "all_electrons_eV": 183.6, "VASP_eV": {"Na and Zr_sv at 400 eV": 33.12, "Na_pv and Zr_sv at 400 eV": 132.5, "Na_sv_GW and Zr_sv_GW at 900 eV": 247.0}, "error_in_%": {"Na and Zr_sv at 400 eV": -82.0, "Na_pv and Zr_sv at 400 eV": -27.8, "Na_sv_GW and Zr_sv_GW at 900 eV": 34.5}}, {"distance_Å": 0.9, "all_electrons_eV": 120.5, "VASP_eV": {"Na and Zr_sv at 400 eV": 30.01, "Na_pv and Zr_sv at 400 eV": 87.71, "Na_sv_GW and Zr_sv_GW at 900 eV": 156.0}, "error_in_%": {"Na and Zr_sv at 400 eV": -75.1, "Na_pv and Zr_sv at 400 eV": -27.2, "Na_sv_GW and Zr_sv_GW at 900 eV": 29.5}}, {"distance_Å": 1.0, "all_electrons_eV": 82.14, "VASP_eV": {"Na and Zr_sv at 400 eV": 34.1, "Na_pv and Zr_sv at 400 eV": 64.55, "Na_sv_GW and Zr_sv_GW at 900 eV": 98.96}, "error_in_%": {"Na and Zr_sv at 400 eV": -58.5, "Na_pv and Zr_sv at 400 eV": -21.4, "Na_sv_GW and Zr_sv_GW at 900 eV": 20.5}}, {"distance_Å": 1.1, "all_electrons_eV": 56.88, "VASP_eV": {"Na and Zr_sv at 400 eV": 38.61, "Na_pv and Zr_sv at 400 eV": 47.7, "Na_sv_GW and Zr_sv_GW at 900 eV": 63.61}, "error_in_%": {"Na and Zr_sv at 400 eV": -32.1, "Na_pv and Zr_sv at 400 eV": -16.1, "Na_sv_GW and Zr_sv_GW at 900 eV": 11.8}}, {"distance_Å": 1.2, "all_electrons_eV": 39.4, "VASP_eV": {"Na and Zr_sv at 400 eV": 36.48, "Na_pv and Zr_sv at 400 eV": 33.81, "Na_sv_GW and Zr_sv_GW at 900 eV": 41.83}, "error_in_%": {"Na and Zr_sv at 400 eV": -7.4, "Na_pv and Zr_sv at 400 eV": -14.2, "Na_sv_GW and Zr_sv_GW at 900 eV": 6.2}}, {"distance_Å": 1.3, "all_electrons_eV": 27.11, "VASP_eV": {"Na and Zr_sv at 400 eV": 27.83, "Na_pv and Zr_sv at 400 eV": 24.05, "Na_sv_GW and Zr_sv_GW at 900 eV": 27.98}, "error_in_%": {"Na and Zr_sv at 400 eV": 2.7, "Na_pv and Zr_sv at 400 eV": -11.3, "Na_sv_GW and Zr_sv_GW at 900 eV": 3.2}}, {"distance_Å": 1.4, "all_electrons_eV": 18.53, "VASP_eV": {"Na and Zr_sv at 400 eV": 19.43, "Na_pv and Zr_sv at 400 eV": 17.33, "Na_sv_GW and Zr_sv_GW at 900 eV": 18.95}, "error_in_%": {"Na and Zr_sv at 400 eV": 4.9, "Na_pv and Zr_sv at 400 eV": -6.5, "Na_sv_GW and Zr_sv_GW at 900 eV": 2.3}}, {"distance_Å": 1.5, "all_electrons_eV": 12.64, "VASP_eV": {"Na and Zr_sv at 400 eV": 13.21, "Na_pv and Zr_sv at 400 eV": 12.47, "Na_sv_GW and Zr_sv_GW at 900 eV": 12.97}, "error_in_%": {"Na and Zr_sv at 400 eV": 4.5, "Na_pv and Zr_sv at 400 eV": -1.4, "Na_sv_GW and Zr_sv_GW at 900 eV": 2.6}}, {"distance_Å": 1.6, "all_electrons_eV": 8.649, "VASP_eV": {"Na and Zr_sv at 400 eV": 8.894, "Na_pv and Zr_sv at 400 eV": 8.853, "Na_sv_GW and Zr_sv_GW at 900 eV": 8.958}, "error_in_%": {"Na and Zr_sv at 400 eV": 2.8, "Na_pv and Zr_sv at 400 eV": 2.4, "Na_sv_GW and Zr_sv_GW at 900 eV": 3.6}}, {"distance_Å": 1.8, "all_electrons_eV": 4.123, "VASP_eV": {"Na and Zr_sv at 400 eV": 4.051, "Na_pv and Zr_sv at 400 eV": 4.257, "Na_sv_GW and Zr_sv_GW at 900 eV": 4.337}, "error_in_%": {"Na and Zr_sv at 400 eV": -1.7, "Na_pv and Zr_sv at 400 eV": 3.3, "Na_sv_GW and Zr_sv_GW at 900 eV": 5.2}}, {"distance_Å": 2.0, "all_electrons_eV": 1.957, "VASP_eV": {"Na and Zr_sv at 400 eV": 1.861, "Na_pv and Zr_sv at 400 eV": 1.978, "Na_sv_GW and Zr_sv_GW at 900 eV": 2.076}}]}, "notes_on_the_results": {"doubts": ["At 1.8, 2, 2.2, 2.4, 2.6, 2.8 Å a coupled-cluster amplitude is over 0.25, so one determinant describes the pair poorly, and MP2 and CCSD(T) are less sure there."]}, "run_times": ["a free atom's levels in PySCF, in r²SCAN and then Hartree–Fock, to choose its frozen core, 2 runs (1 atoms): 3 to 7 s each on 16 vCPUs (AMD EPYC).", "all-electron runs of a free atom in PySCF: a search of its configurations in r²SCAN, and then LDA, PBE0, ωB97M-V, Hartree–Fock, MP2 and CCSD(T), 2 runs (1 atoms): 14 to 186 s each on 16 vCPUs (AMD EPYC, Intel Xeon).", "all-electron runs of the pair at each distance in PySCF: a search of its configurations in r²SCAN, and then LDA, PBE0, ωB97M-V, Hartree–Fock, MP2 and CCSD(T) (2 atoms): 3,738 s on 32 vCPUs (AMD EPYC).", "a search of the pair's configurations, in all-electron Hartree–Fock in PySCF (2 atoms): 1,778 s on 16 vCPUs (AMD EPYC).", "all-electron runs of a free atom in PySCF, from each high-spin filling of its s and d orbitals: r²SCAN, LDA, PBE0, ωB97M-V, Hartree–Fock, MP2 and CCSD(T) (1 atoms): 259 s on 16 vCPUs (AMD EPYC).", "all-electron r²SCAN single points without spin in PySCF, of the pair and its atoms (2 atoms): 76 s on 16 vCPUs (Intel Xeon)."]}